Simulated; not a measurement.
{"formula": "FeSnOS", "space_group": "P4/nmm", "property": "a calculation that gave no result", "of": {"calculation": "the electrons' response", "settings": {"functional": "hse06"}}, "method": {"name": "the electrons' response in HSE06, for the crystal as relaxed in r²SCAN", "program": "dft"}, "notes": ["The remaining notes are on the crystal's structure and ground state.", "Without a U, r²SCAN can turn an insulating sulfide or selenide with moments into a metal, as r²SCAN did GaV₄S₈ in our tests, though most such metals had no gap in HSE06 either.", "r²SCAN can give a metal moments that are too large, or that the real one lacks, and can choose the wrong order."], "caution": "The crystal's structure or ground state is in some doubt; see the notes after the results.", "structure": {"origin_choice": 2, "cell": {"a": 4.033, "c": 8.596}, "sites": [["Fe", "2c", 0.25, 0.25, 0.018], ["Sn", "2c", 0.25, 0.25, 0.6667], ["O", "2a", 0.75, 0.25, 0], ["S", "2c", 0.25, 0.25, 0.3537]], "relaxed_in": "r²SCAN", "starting_structure": "a calculated one from the Open Quantum Materials Database"}, "ground_state": {"method": "r²SCAN", "program": "dft", "energy_above_hull_meV_per_atom": 189, "magnetic_order": "antiferromagnetic", "kind_of_order_is_decided_in_this_method": false}, "notes_on_the_results": {"notes": ["It was stopped before it finished.", "The remaining notes are on the crystal's structure and ground state.", "The magnetic order is undecided, since the states that were compared may fill their orbitals differently.", "In its magnetic order, a distortion shifts atoms by up to 0.01 Å, which is averaged out in the structure that is given."]}, "run_times": {"this_calculation": ["HSE06 single point (32 atoms, 16 k-points, spin-polarised): 3.8 min on 16 vCPUs (AMD EPYC).", "HSE06 DFPT permittivity and Born charges with their ground state, unfinished (32 atoms, 16 k-points, spin-polarised): 10 h on 32 vCPUs (Intel Xeon).", "Together these used 321 vCPU-hours."]}}